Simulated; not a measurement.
{"formula": "Pd2PtSe4", "space_group": "Imma", "property": "relaxed structure and formation energy", "method": {"name": "r²SCAN", "program": "dft", "known_error": "On compounds other than oxides and halides in our tests, it missed measured formation enthalpies by 0.06 eV per atom and volumes by 1.6% on average. Its competing phases and elements may have used any of our builds. Put on one zero, their energies agreed within 0.13 meV per atom in nine of ten, but about one magnetic run in fifty ended in another state."}, "notes": ["A learned potential took the relaxation's first steps, and DFT finished it. No distortion of lower symmetry was looked for, except any that an order of spins or orbitals brings, so the crystal may be unstable against one.", "The values with spin–orbit coupling rest on a further run, with no atom moved. All the others leave it out.", "The hull is built from a list of measured and predicted phases of these elements, in the same method. Most of those were relaxed by a learned potential and then loosely by DFT, which in a few left the potential's cell as it was.", "In our tests the cohesive energies of 22 transition metals missed by 0.4 eV per atom on average, and a compound carries its elements' errors in proportion.", "The states at the Fermi level are averaged over about 0.1 eV.", "A label such as Pd1 counts that element's sites, in the structure's order.", "The formation energy is relative to fcc Pd (ferromagnetic in r²SCAN, unlike the real metal; the moments lower that metal by about 10 meV per Pd atom), fcc Pt and trigonal Se.", "Our list of phases has no other structure of this formula, so none was compared."], "structure": {"cell": {"a": 7.456, "b": 7.47, "c": 10.551}, "sites": [["Pd", "4c", 0.25, 0.25, 0.25], ["Pd", "4e", 0, 0.25, 0.6265], ["Pt", "4a", 0, 0, 0], ["Se", "8h", 0, 0.0204, 0.2387], ["Se", "8i", 0.2276, 0.25, 0.0099]], "relaxed_in": "r²SCAN", "before_relaxation": {"source": "a calculated one from the Alexandria database", "space_group": "Imma", "cell": {"a": 7.531, "b": 7.533, "c": 10.645}, "sites": [["Pd", "4c", 0.25, 0.25, 0.25], ["Pd", "4e", 0, 0.25, 0.6261], ["Pt", "4a", 0, 0, 0], ["Se", "8h", 0, 0.0209, 0.2388], ["Se", "8i", 0.2268, 0.25, 0.0105]]}}, "values": {"formation_energy_eV_per_atom": -0.363, "energy_above_hull_meV_per_atom": 56, "cohesive_energy_eV_per_atom": 3.79, "band_gap_eV": 0.0, "states_at_fermi_level_per_eV_per_atom": 0.35, "unenhanced_sommerfeld_coefficient_mJ_per_K2_per_mol_of_atoms": 0.82, "density_g_per_cm3": 8.18, "volume_Å3_per_atom": 20.99, "magnetic_order": "none", "formation_energy_with_spin_orbit_eV_per_atom": -0.358, "band_gap_with_spin_orbit_eV": 0.0, "states_at_fermi_level_with_spin_orbit_per_eV_per_atom": 0.34, "dimensions_of_bonding": 3, "is_polar": false, "nearest_neighbours_Å": {"Pd–Se": 2.47, "Pt–Se": 2.52}, "neighbours": {"Pd1": "6 Se at 2.54 Å [PdSe₆ octahedron, angles 85 to 95°]", "Pd2": "4 Se (2 at 2.47 and 2 at 2.49 Å) [PdSe₄ tetrahedron]", "Pt": "6 Se (2 at 2.52 and 4 at 2.53 Å) [PtSe₆ octahedron, angles 84 to 96°]", "Se1": "3 Pd (1 at 2.47 and 2 at 2.54 Å) and 1 Pt at 2.52 Å", "Se2": "2 Pd at 2.49 and 2.54 Å and 2 Pt at 2.53 Å"}, "shortest_distances_of_other_pairs_Å": {"Pd–Pd": 3.73, "Pd–Pt": 3.73, "Pt–Pt": 3.74}, "lowest_mixture_of_other_formulas": [{"formula": "PdSe", "space_group": "P4_2/m", "share_of_atoms": 0.571, "formation_energy_eV_per_atom": -0.389, "structure_is_from": "the Materials Project"}, {"formula": "PtSe2", "space_group": "P-3m1", "share_of_atoms": 0.429, "formation_energy_eV_per_atom": -0.458, "structure_is_from": "the Materials Project"}], "energy_above_that_mixture_meV_per_atom": 56}, "notes_on_the_results": {"notes": ["Through its 6 Se, Pd1 shares edges with 2 Pd and 4 Pt, and corners with 6 Pd (Pd–Se–Pd 122°). Through its 4 Se, Pd2 shares corners with 6 Pd (Pd–Se–Pd 122°) and 6 Pt. Through its 6 Se, Pt shares edges with 4 Pd and 2 Pt, and corners with 6 Pd.", "No lower state came from starting with parallel spins."]}, "run_times": {"relaxation_and_ground_state": ["The learned potential PET-MAD, first guess at the structure, which DFT may not use (14 atoms): 12 s on 4 vCPUs (AMD EPYC).", "r²SCAN single point, 2 runs (14 atoms): 14 s (3×3×3 k-mesh, spin-polarised) and 16 s (5×5×5 k-mesh, light settings) on 4 vCPUs (AMD EPYC).", "r²SCAN single point, 3 runs (14 atoms): from 10 s (5×5×5 k-mesh, spin-polarised, light settings) to 14 s (300 k-points) on 16 vCPUs (AMD EPYC), summing to 35 s.", "r²SCAN relaxation (14 atoms, 5×5×5 k-mesh, 5 steps): 10 s on 16 vCPUs (AMD EPYC).", "r²SCAN single point with band energies (14 atoms, 144 k-points, bands at 153 k-points): 44 s on 16 vCPUs (Intel Xeon).", "r²SCAN single point with density of states (14 atoms, 4×4×4 k-mesh, 8×8×8 k-mesh for the density of states): 12 s on 16 vCPUs (AMD EPYC).", "r²SCAN+SOC single point with density of states (14 atoms, 4×4×4 k-mesh, 8×8×8 k-mesh for the density of states): 39 s on 16 vCPUs (AMD EPYC).", "Together these used 40 vCPU-minutes."]}}